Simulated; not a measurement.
{"formula": "Ge", "space_group": "Fd-3m", "property": "point defect", "of": {"defect": "Hf on Ge's site"}, "method": {"name": "HSE06 supercell at one k-point, with the atoms relaxed from where r²SCAN left them after a search in PBEsol, and corrected for its size, with r²SCAN's changes of energy in a larger supercell of 128 atoms", "program": "VASP 6.6.1, with our DFT code for the band gap and the permittivities, and pydefect 0.10.1 for the correction", "known_error": "Twelve levels of V to Ni in five semiconductors, none an oxide or halide, lay 0.2 eV too near the valence band on average and up to 0.75; those tests had no larger supercell, no relaxation in the hybrid and no 4d or 5d guest. This method failed a later check on impurities in Ge, which was that check's only host with a gap under 1 eV. It missed 9 of 19 measured levels, and we allowed at most a fifth. With each missed one put at a band edge, it was off by 31% of the gap on average, and a guess of mid-gap by 24%. That leaves out 11 more, which it hadn't settled or hadn't been run for."}, "notes": ["Spin–orbit coupling is left out, though it is strong in the 5d shell of Hf, so any level or spin that involves that shell is less sure."], "caution": "Some of these results are doubtful; see the notes after them.", "structure": {"origin_choice": 2, "cell": {"a": 5.673}, "sites": [["Ge", "8a", 0.125, 0.125, 0.125]], "relaxed_in": "r²SCAN", "starting_structure": "a measured one from the Crystallography Open Database"}, "values": {"host_band_gap_eV": 0.77, "stable_charges": [0], "further_charges_may_be_stable": true, "transition_levels": []}, "ground_state": {"method": "r²SCAN", "program": "our DFT code", "energy_above_hull_meV_per_atom": 0, "magnetic_order": "none"}, "notes_on_the_results": {"notes": ["Charges from +2 to −4 were calculated, in a supercell of 54 atoms whose images lie 12.0 Å apart. There, at one mean-value k-point, away from Γ, VASP relaxed 29 defect structures with PBEsol, and then, with r²SCAN, the best at each charge that the defect held. A relaxation stops, often at its first step in the second functional, once it is predicted to gain under 4 meV more in the first or 8 meV in the second, and that gain is counted. One that runs out of steps may have up to 50 meV left. The size correction (after Kumagai and Oba) uses a static permittivity of 17.5. Across a direct gap of only 0.37 eV that permittivity may be too large, and so the correction too small.", "VASP then relaxed the perfect cell and six of the defect's structures in HSE06, on the same lattice. The perfect cell's atoms hardly moved. The valence-band top is the perfect cell's highest level, moved by r²SCAN's step from its k-point to the true top, and the gap of 0.8 eV is HSE06's by our DFT code.", "With r²SCAN, VASP also relaxed the states that are stable or nearly so in a larger supercell, of 128 atoms whose images lie 16.0 Å apart, and corrected them likewise. That changed their energies by +0.21 eV at 0, +0.22 eV at −1 and +0.16 eV at −2. HSE06 wasn't run in that cell, and its energies at those charges are given the same changes.", "The defect is neutral at every Fermi level, with no level found in the gap. No positive state was found to be stable in the gap (though the crossing (+2/0) lies only 0.05 eV inside the valence band). No negative state was found to be stable in the gap (though the crossing (0/−1) lies only 0.11 eV inside the conduction band).", "Counting from the valence-band top, the study from r²SCAN's energies, in the same gap, has (0/−1) at 0.71 eV.", "At a charge of 0, it has 9 Ge at 2.62 to 3.09 Å, where Ge had 4 Ge at 2.46 Å (of which 1 Ge is now 3.99 Å away), and lies 2.1 Å off the site.", "At a charge of +2 it can rearrange, but the best such structure that was found misses being stable by 0.10 eV where it comes nearest: it has 4 Ge at 2.63 to 2.73 Å, where Ge had 4 Ge at 2.46 Å, and lies 0.9 Å off the site.", "The defect's own relaxation in HSE06 gained 0.08 eV at +2, 0.01 eV at 0, 0.00 eV at −1, 0.01 eV at −2, 0.02 eV at −3 and 0.01 eV at −4.", "At a charge of −4 at least one starting structure didn't settle, or rearranged the whole cell, and is left out. Where Hf has a partly filled d or f shell, its levels are less sure, since its starting structures and spins come from semilocal functionals, and a hybrid too can misplace such a shell.", "At a charge of 0 it has moved so far that it is really an interstitial beside a vacancy. Only the nearest neighbours are listed, so longer bonds may be left out.", "The functionals r²SCAN, HSE06 and DD-RSH-CAM disagree on whether this defect can turn negative (an acceptor level): in r²SCAN it is stable at a charge of 0 and −1; in HSE06 and DD-RSH-CAM at 0. A level counts here however deep it is, and needn't dope the crystal. Further charges may be stable in each. No level has a value in two of them. These results aren't independent: each hybrid starts from r²SCAN's structures and spins and tries no other charge, and r²SCAN takes HSE06's band edges.", "Across a series of dopants on Ge's site in this crystal, r²SCAN, HSE06 and DD-RSH-CAM mostly agree on the trend of the levels that all three give as values. Among 17 dopants, 51 pairs of those levels have the same charges and lie at least 5% of the gap apart in some functional, and all three put 48 of these pairs in the same order. That leaves out any level that one of them doesn't settle, on which they may agree less. On whether a dopant can turn positive, negative, both or neither anywhere in the gap, they agree for 21 of the 24 whose stable charges all three give.", "The remaining notes are on the crystal's structure and ground state.", "In r²SCAN, a gap as narrow as this crystal's is often half the real one, or less."]}, "run_times": {"this_property": ["Our DFT code, r²SCAN single point (2 atoms, 6×6×6 k-mesh): 4 s on 4 vCPUs (Intel Xeon).", "Our DFT code, HSE06 single point with band energies (2 atoms, 7×7×7 k-mesh, bands at 3 k-points): 10 s on 16 vCPUs (AMD EPYC).", "Our DFT code, r²SCAN single point with band energies (2 atoms, 7×7×7 k-mesh, bands at 4 k-points): 5 s on 4 vCPUs (Intel Xeon).", "Our DFT code, r²SCAN DFPT Γ-point phonons, permittivity and Born charges with their ground state (2 atoms, 9×9×9 k-mesh, further k-points of its own for the field's response): 20 s on 4 vCPUs (Intel Xeon).", "pydefect, finite-size charge corrections, 37 runs: 1 to 2 s each on 4 vCPUs (AMD EPYC), summing to 69 s.", "Its runs, timed or not, include those on the perfect crystal, and the semilocal search for the defect's structures."]}}